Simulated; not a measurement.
{"formula": "Y2Ni2Au", "space_group": "Cmmm", "property": "surface energy and work function", "of": {"face": "(0 1 0)", "termination": "half a plane of Au, with Y at 1.77 Å beneath it as cut"}, "method": {"name": "r²SCAN on a slab", "program": "dft", "known_error": "In our r²SCAN tests, work functions were 0.2 eV too low on average and up to 0.7 (37 faces of 16 crystals), and five elements' mean surface energies within 21% of measurement; compounds' are untested."}, "notes": ["The slab has no spin, so any moment that Ni would take up at the face is left out.", "The surface stress is rough: in our test on one face of a metal, it went from 0.8 to 1.9 N/m with the mesh and the thickness.", "The cut leaves half of one plane on each side, and a face that ends in a whole plane can have very different values.", "The cut breaks 28.7 Y–Au (3.18 Å), 7.2 Ni–Au (2.71 Å) and 7.2 Y–Y (3.54 Å) bonds per nm², for the two new faces together.", "The slab is bare and stoichiometric. A learned potential (PET-OMat) chose its cut and starting positions, from which r²SCAN relaxed it. A reconstruction may have been missed, and no other thickness was tried.", "The values leave out spin–orbit coupling."], "values": {"surface_energy_J_per_m2": 1.22, "work_function_eV": 4.04, "tensile_surface_stress_averaged_over_directions_N_per_m": 0.2, "outer_atoms_move_out_from_slab_middle_A": {"Au": -0.21}}, "structure": {"cell": {"a": 3.803, "b": 13.628, "c": 3.67}, "sites": [["Y", "4i", 0, 0.13, 0], ["Ni", "4j", 0, 0.3009, 0.5], ["Au", "2c", 0.5, 0, 0.5]], "relaxed_in": "r²SCAN", "starting_structure": "a calculated one from the Alexandria database", "slab": {"atoms": 20, "thickness_A": 13.6, "surface_cell": {"a": 5.29, "b": 5.29, "gamma": 88.0}}}, "ground_state": {"method": "r²SCAN", "program": "dft", "energy_above_hull_meV_per_atom": 17, "magnetic_order": "none"}, "notes_on_the_results": {"notes": ["Another cut of this face gives 1.22 J/m², as the mean of its two sides."]}, "run_times": {"this_property": ["The learned potential PET-OMat, first guess at the structure, which DFT may not use (5 atoms): 8 s on 4 vCPUs (AMD EPYC).", "The learned potential PET-OMat, screening and relaxations of candidate slabs, 3 runs (at most 112 atoms): from 44 s (1 face) to 2.0 min (12 faces) on 16 vCPUs (AMD EPYC), summing to 3.5 min.", "r²SCAN relaxation in a fixed cell, 5 runs (cell with vacuum): from 23 s (20 atoms, 49 k-points, 4 steps) to 81 s (20 atoms, 60 k-points, 5 steps) on 16 vCPUs (Intel Xeon), summing to 4.3 min.", "r²SCAN single point, 4 runs: from 63 s (5 atoms, 2,160 k-points) to 2.2 min (10 atoms, 225 k-points, cell with vacuum) on 4 vCPUs (Intel Xeon), summing to 5.9 min.", "r²SCAN single point, 6 runs: from 26 s (10 atoms, 1,080 k-points) to 3.1 min (40 atoms, 60 k-points, cell with vacuum) on 16 vCPUs (Intel Xeon), summing to 7.6 min.", "Together these used 4.5 vCPU-hours.", "These runs were for 5 cuts of its faces together."]}}